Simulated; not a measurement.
{"formula": "CsEu(SO4)2", "space_group": "P-3", "property": "effective masses", "method": {"name": "r²SCAN without spin–orbit coupling or phonons, as the bare bands' conductivity masses, averaged over each edge's carriers at 300 K", "program": "The DFT code and BoltzTraP2 26.3.1"}, "notes": ["A carrier's mass is the harmonic mean over directions.", "The distance to the next band is the least at one k-point, among the states within 0.1 eV of the edge.", "A density-of-states mass is that of one band with both spins which would hold as many carriers.", "Spin–orbit coupling on its heavy atoms can change the masses markedly.", "The moments are held in their order, which a real crystal may have lost at 300 K. Another order, even of nearly the same energy, can halve or double a heavy mass.", "Values are capped at 50 mₑ. A heavier mass is only rough, and the interpolation's noise can make it far too light.", "The remaining notes are on the crystal's structure and ground state.", "r²SCAN puts Eu's filled 4f levels too high, which narrows the gap of a compound of divalent Eu or closes it, and its volume can be 5% too small. It also binds trivalent Eu too weakly, by about 0.6 eV for each Eu atom beyond its usual error, in our test against measurement.", "Beside the open 4f shell of trivalent Ce, Eu or Yb, the gap in r²SCAN usually opens at the 4f levels, and was 4 to 8 times too narrow in our tests on five oxides.", "r²SCAN can choose the wrong magnetic order, or give one to a crystal that really has none."], "caution": "Some of these results are doubtful; see the notes after them.", "structure": {"cell": {"a": 5.382, "c": 8.744}, "sites": [["Cs", "1a", 0, 0, 0], ["Eu", "1b", 0, 0, 0.5], ["S", "2d", "1/3", "2/3", 0.2803], ["O", "2d", "1/3", "2/3", 0.1144], ["O", "6g", 0.1115, 0.3821, 0.3401]], "relaxed_in": "r²SCAN", "starting_structure": "a guess, made by putting other elements into another crystal's structure, and relaxing or resizing it with learned potentials"}, "values": {"electron_mass_mₑ": 13, "electron_masses_by_direction_mₑ": {"in the ab plane": 8.7, "along c": "over 50"}, "electron_density_of_states_mass_mₑ": 5.7, "effective_density_of_conduction_states_at_300_K_per_cm3": 3.4e+20, "conduction_bottom_at": "A", "distance_to_the_next_conduction_band_of_its_spin_eV": "over 5", "distance_to_the_conduction_bottom_of_the_other_spin_eV": 3.98, "hole_mass_mₑ": 13, "hole_masses_by_direction_mₑ": {"in the ab plane": 9.4, "along c": "over 50"}, "hole_density_of_states_mass_mₑ": 12, "effective_density_of_valence_states_at_300_K_per_cm3": 1e+21, "valence_top_at": "L", "distance_to_the_next_valence_band_of_its_spin_eV": 0.0, "distance_to_the_valence_top_of_the_other_spin_eV": 0.25}, "ground_state": {"method": "r²SCAN", "program": "dft", "energy_above_hull_meV_per_atom": 0, "magnetic_order": "ferromagnetic", "kind_of_order_is_decided_in_this_method": false}, "notes_on_the_results": {"notes": ["Electrons, whose edge lies at A: 8.66 mₑ in the ab plane and 620 along c, with a harmonic mean of 12.9. Their density-of-states mass, that of one band with both spins which would hold as many carriers as all their valleys do, is 5.69 mₑ. At the edge's own wavevector, the next band of its spin lies 5.80 eV higher. Among the states within 0.1 eV of the edge, that vertical distance falls to about 5.60 eV. The other spin's edge lies about 3.98 eV higher.", "Holes, whose edge lies at L: 9.43 mₑ in the ab plane and 58 along c, with a harmonic mean of 13.1. Their density-of-states mass, that of one band with both spins which would hold as many carriers as all their valleys do, is 11.9 mₑ. At the edge's own wavevector, the next band of its spin lies 0.19 eV lower. Among the states within 0.1 eV of the edge, that vertical distance falls to zero. The other spin's edge lies about 0.25 eV lower.", "HSE06 puts the conduction bottom at Γ, so the electrons' masses may differ from these.", "HSE06 puts the valence top at Γ, so the holes' masses may differ from these.", "The gap of these bands, 0.56 eV, is well under HSE06's, 3.01, so their edges may be other states than the real ones, or have other shapes.", "The remaining notes are on the crystal's structure and ground state.", "Its Eu has a moment of about 6 μB, which marks it as trivalent, or nearly so. The real trivalent ion has no moment in its ground state, since its orbital moment, which is left out here, cancels its spin. r²SCAN also puts its one empty majority-spin 4f level at or just above the Fermi level, which closes any real gap or makes it far too narrow.", "The magnetic order is undecided, since the lowest states are too close to rank with confidence."], "on_the_method": {"known_error": "We have no test on magnets or on bands as narrow as its electrons' and holes', whose masses depend strongly on the functional, and whose real carriers often hop as small polarons."}}, "run_times": {"this_property": ["r²SCAN single point with band energies, 4 runs (12 atoms, 192 k-points, spin-polarised): from 19 s (bands at 302 k-points) to 23 s (bands at 320 k-points) on 16 vCPUs (Intel Xeon), summing to 85 s.", "BoltzTraP2, band interpolation and Boltzmann transport (12 atoms, 12 bands, 314 irreducible k-points): 6 s on 4 vCPUs (AMD EPYC).", "Together these used 23 vCPU-minutes."]}}